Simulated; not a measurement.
{"formula": "Ba2AuAs", "space_group": "Fm-3m", "property": "phonon spectrum", "method": {"name": "harmonic phonons by finite displacements in r²SCAN+rVV10", "program": "Our DFT code for the forces and phonopy 4.13 for the interpolation, with our own scripts for the force constants and sums", "known_error": "In our tests of r²SCAN on insulators without moments, the highest optical frequency at Γ, without any longitudinal shift, was typically 1.3% from the measured one (91 crystals) and the entropy at 298 K 1.2% (62), with nine in ten within about 6 and 4%, but one soft polar mode was 30% too low."}, "notes": ["The force constants are from frozen waves at 8 distinct wavevectors, on a superlattice that is at least 22 Å across.", "The LO–TO splitting is from Born charges and ε∞ found by perturbation theory in our DFT code with r²SCAN.", "The optical frequencies at Γ are without the shift of the longitudinal modes.", "The sums over the modes are given whether or not the crystal survives to each temperature, and leave out anharmonicity and thermal expansion.", "An instability between the calculated wavevectors could be missed, as could a weak one to a uniform strain.", "The Debye temperature is that of a Debye spectrum with the same mean frequency, and can lie far from the usual one, which rests on the sound waves.", "The dispersion's lines are in the reciprocal axes of the conventional cell, and run from Γ up to the wave that doubles the primitive cell. A point with * is interpolated, which is least sure for the lowest branches, and can make a real mode imaginary. At ζ = 0 the longitudinal modes have their shift for that direction.", "The values leave out spin–orbit coupling."], "caution": "The crystal's structure or ground state is in some doubt; see the notes after the results.", "values": {"has_imaginary_modes": false, "highest_frequency_cm-1": 149, "optical_frequencies_at_gamma_cm-1": [60, 60, 60, 90, 90, 90, 108, 108, 108], "highest_longitudinal_frequency_at_gamma_cm-1": 149, "frequencies_at_zone_boundary_cm-1": {"L": [38, 38, 47, 66, 66, 80, 80, 82, 86, 117, 117, 130], "X": [38, 38, 47, 49, 57, 57, 71, 71, 116, 116, 117, 120]}, "dispersion_cm-1": {"(ζ, 0, 0)": {"ζ = 0": [0, 0, 0, 60, 60, 60, 90, 90, 90, 108, 108, 149], "ζ = 1/4*": [17, 17, 32, 57, 57, 64, 86, 88, 88, 111, 111, 149], "ζ = 1/2": [32, 32, 45, 52, 52, 72, 82, 82, 82, 114, 114, 145], "ζ = 3/4*": [39, 39, 48, 52, 52, 56, 76, 76, 102, 116, 116, 134], "ζ = 1": [38, 38, 47, 49, 57, 57, 71, 71, 116, 116, 117, 120]}, "(ζ, ζ, 0)": {"ζ = 0": [0, 0, 0, 60, 60, 60, 90, 90, 90, 108, 108, 149], "ζ = 1/4*": [23, 25, 40, 56, 61, 64, 83, 86, 92, 111, 113, 145], "ζ = 1/2": [35, 37, 44, 55, 70, 72, 75, 85, 99, 111, 117, 129], "ζ = 3/4*": [38, 43, 44, 52, 61, 62, 74, 87, 109, 115, 117, 117], "ζ = 1": [38, 38, 47, 49, 57, 57, 71, 71, 116, 116, 117, 120]}, "(ζ, ζ, ζ)": {"ζ = 0": [0, 0, 0, 60, 60, 60, 90, 90, 90, 108, 108, 149], "ζ = 1/8*": [17, 17, 27, 58, 60, 60, 89, 89, 90, 110, 110, 147], "ζ = 1/4": [29, 29, 43, 62, 62, 62, 85, 85, 88, 114, 114, 142], "ζ = 3/8*": [36, 36, 46, 64, 64, 76, 81, 81, 87, 116, 116, 134], "ζ = 1/2": [38, 38, 47, 66, 66, 80, 80, 82, 86, 117, 117, 130]}}, "density_of_states": {"bin_width_cm-1": 10, "percent_of_modes": [0, 0, 1, 13, 11, 12, 10, 11, 8, 7, 2, 18, 4, 2, 1]}, "mean_frequency_cm-1": 77, "mean_frequency_by_element_cm-1": {"Ba": 76, "Au": 46, "As": 108}, "debye_temperature_of_the_mean_frequency_K": 147, "widest_gap_cm-1": 0, "zero_point_energy_meV_per_atom": 14.3, "vibrational_free_energy_meV_per_atom": {"50 K": 12, "100 K": 2, "200 K": -35, "298 K": -83, "600 K": -276, "1000 K": -593}, "vibrational_entropy_J_per_K_mol_atoms": {"50 K": 12.3, "100 K": 26.1, "200 K": 42.4, "298 K": 52.2, "600 K": 69.5, "1000 K": 82.2}, "isochoric_heat_capacity_J_per_K_mol_atoms": {"50 K": 16.8, "100 K": 22.3, "200 K": 24.2, "298 K": 24.6, "600 K": 24.9, "1000 K": 24.9}, "isochoric_specific_heat_at_298_K_J_per_g_K": 0.18, "mean_on_site_force_constant_N_per_m": {"Ba": 52, "Au": 27, "As": 54}, "rms_displacement_along_one_axis_at_298_K_Å": {"Ba": 0.117, "Au": 0.146, "As": 0.11}, "rms_displacement_along_one_axis_at_0_K_Å": {"Ba": 0.043, "Au": 0.045, "As": 0.048}}, "structure": {"cell": {"a": 7.918}, "sites": [["Ba", "8c", 0.25, 0.25, 0.25], ["Au", "4a", 0, 0, 0], ["As", "4b", 0.5, 0.5, 0.5]], "relaxed_in": "r²SCAN+rVV10", "starting_structure": "a calculated one from the Open Quantum Materials Database"}, "ground_state": {"method": "r²SCAN+rVV10", "program": "our DFT code", "energy_above_hull_meV_per_atom": 16, "magnetic_order": "none"}, "repeats": [{"of": "harmonic phonons", "report": ["VASP repeated the harmonic phonons with r²SCAN+rVV10, on our DFT code's structure, at all its wavevectors. The Born charges and ε∞ are our DFT code's.", "Stability of the harmonic phonons in r²SCAN+rVV10: no mode is imaginary at the wavevectors that were calculated, and the interpolation finds none between them, though it can miss a weak instability to a uniform strain.", "At Γ the optical modes are at 60 (×3), 91 (×3) and 108 (×3) cm⁻¹. That is without the field of a longitudinal wave, with which the highest is 149 cm⁻¹. No mode elsewhere is higher.", "On the zone's boundary, where a wave doubles the cell, the lowest mode at each point is 38 cm⁻¹ at L and 38 cm⁻¹ at X. The softest has 84% of its kinetic energy on Au and 16% on Ba, and moves the atoms mostly across the wavevector. Au moves furthest.", "The spectrum has no gap wider than 6 cm⁻¹.", "The mean frequency is 77 cm⁻¹. By element it is 76 for Ba, 46 for Au and 108 for As. At 298 K the root-mean-square displacement along one axis is 0.117 Å for Ba, 0.146 Å for Au and 0.110 Å for As.", "The zero-point energy is 14.3 meV per atom, and the vibrational free energy, with it, is −83 meV per atom at 298 K, −276 at 600 K and −593 at 1000 K. At 298 K the entropy is 52.1 and the heat capacity at constant volume 24.6 J/(K·mol of atoms), which is 99% of 3R. These leave out anharmonicity and thermal expansion.", "For this check both codes moved the atoms by about 0.025 Å, and not the first run's 0.003, so our test by energy that the electrons kept their state is looser. VASP's energy at rest isn't tested, since the codes' energies can't be compared.", "VASP repeated the forces on our DFT code's structure."], "run_times": {"this_calculation": ["Our DFT code, r²SCAN+rVV10 single point, 2 runs (4 atoms, 256 k-points): 19 s each on 4 vCPUs (AMD EPYC).", "Our DFT code, r²SCAN+rVV10 single point, 15 runs: from 10 s (8 atoms, 128 k-points) to 29 s (16 atoms, 64 k-points) on 16 vCPUs (AMD EPYC), summing to 5.0 min.", "phonopy, phonon spectrum and thermal properties from given force constants (4 atoms): 2 s on 4 vCPUs (AMD EPYC)."]}}], "notes_on_the_results": {"notes": ["The zone's boundary is listed only where a wave doubles the cell. The softest mode there has 84% of its kinetic energy on Au and 16% on Ba, and moves the atoms mostly across the wavevector. Au moves furthest.", "The spectrum has no gap wider than 6 cm⁻¹.", "The remaining notes are on the crystal's structure and ground state.", "At its size, the gap in r²SCAN+rVV10 is typically 20 to 40% too narrow, by our tests, and can be under half the real one."]}, "run_times": {"this_property": ["Our DFT code, r²SCAN+rVV10 single point, 3 runs (4 atoms, 256 k-points): 8 to 22 s each on 4 vCPUs (AMD EPYC), summing to 52 s.", "Our DFT code, r²SCAN+rVV10 single point, 15 runs: from 11 s (8 atoms, 128 k-points) to 27 s (16 atoms, 64 k-points) on 16 vCPUs (AMD EPYC), summing to 4.7 min.", "Our DFT code, r²SCAN DFPT permittivity and Born charges with their ground state (4 atoms, 6×6×6 k-mesh, 8×8×8 k-mesh for the density and further k-points of its own for the field's response): 41 s on 4 vCPUs (AMD EPYC).", "phonopy, phonon spectrum and thermal properties from given force constants (4 atoms): 1 s on 4 vCPUs (AMD EPYC).", "phonopy, phonon density of states from given force constants (4 atoms): 2 s on 4 vCPUs (AMD EPYC).", "phonopy, phonon dispersion from given force constants (4 atoms): 2 s on 4 vCPUs (AMD EPYC).", "Together these used 81 vCPU-minutes."]}}